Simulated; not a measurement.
{"formula": "Bi2WO6", "space_group": "Aea2", "property": "pair of antisites", "of": {"defect": "Bi and W on each other's sites", "charge": 0}, "method": {"name": "r²SCAN supercell, relaxed in a fixed cell", "program": "dft", "known_error": "It wasn't checked against measurement; in seven tests a larger cell changed it by up to 0.34 eV, and may change it by more where the two atoms aren't neighbours or leave their sites."}, "notes": ["Two nearby atoms of unlike elements, from among Bi and W, were exchanged in a supercell of 72 atoms that repeats every 10.3 Å, and all atoms were relaxed in the fixed cell.", "Only the neutral defect was calculated, though in a crystal with a gap a charged one may cost less.", "The values leave out spin–orbit coupling."], "values": {"energy_to_exchange_two_nearby_atoms_eV": 1.86}, "structure": {"cell": {"a": 5.496, "b": 16.562, "c": 5.518}, "sites": [["Bi", "8b", 0.0246, 0.1733, 0], ["W", "4a", 0, 0, 0.463], ["O", "8b", 0.0774, 0.1071, 0.3889], ["O", "8b", 0.2341, 0.2494, 0.7131], ["O", "8b", 0.2434, 0.4795, 0.1703]], "relaxed_in": "r²SCAN", "starting_structure": "a calculated one from the Materials Project"}, "ground_state": {"method": "r²SCAN", "program": "dft", "energy_above_hull_meV_per_atom": 0, "magnetic_order": "none"}, "notes_on_the_results": {"notes": ["The cheapest pair is Bi–W (3.89 Å), whose exchange takes 1.86 eV.", "The mean distance to the atoms that were nearest to each site goes from 2.29 to 2.26 Å with W on Bi's site and from 1.83 to 2.35 Å with Bi on W's site. The distances that shorten by 0.4 Å or more, to under 3.6 Å, are 1 O–W from 2.52 to 1.71 Å, 1 O–W from 2.33 to 1.91 Å, 1 O–W from 2.59 to 1.97 Å, 1 Bi–W from 3.76 to 3.34 Å, 2 Bi–O from 3.11 to 2.67 Å, 1 O–W from 3.73 to 2.90 Å and 8 more, which may include new bonds. Besides, 1 W and 1 O move by 0.9 to 2.1 Å.", "The crystal's gap in r²SCAN is 2.52 eV, and the swap leaves no level deep in it, and no free electrons or holes.", "A learned potential (PET-OMat) finds the crystal itself ready to distort, which may be its own error, so DFT started from the undistorted crystal. Other minima weren't looked for, and one may be lower. Also relaxed: Bi–W (3.84 Å), 0.16 eV higher; Bi–W (4.07 Å), 1.46 eV higher; Bi–W (4.13 Å), 2.38 eV higher.", "The remaining notes are on the crystal's structure and ground state.", "Without spin–orbit coupling, a wide gap in r²SCAN of an oxide of Bi is typically within about 10% of the measured edge of absorption."]}, "run_times": {"this_property": ["The learned potential PET-OMat, relaxations of a supercell with an antisite pair (72 atoms, 4 defect positions): 1.7 min on 16 vCPUs (AMD EPYC).", "r²SCAN relaxation in a fixed cell, 5 runs (72 atoms, 9 k-points): from 3.5 min (10 steps) to 16 min (25 steps) on 16 vCPUs (AMD EPYC), summing to 55 min.", "r²SCAN single point, 10 runs (72 atoms): from 53 s (18 k-points) to 2.5 min (9 k-points, spin-polarised) on 16 vCPUs (AMD EPYC), summing to 18 min.", "r²SCAN single point, 2 runs (18 atoms): 9 s (36 k-points) and 13 s (72 k-points) on 4 vCPUs (AMD EPYC).", "Together these used 20 vCPU-hours.", "Its runs, timed or not, include those on the perfect crystal."]}}